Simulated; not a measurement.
{"material": "Cu3Ge", "space_group": "Pmmn (59)", "method": "Plane-wave PAW DFT in our DFT code, on a perfect, fully ordered crystal, which may really be disordered, or stable only at another pressure or temperature. The main method, r²SCAN, relaxed it at 0 K within its space group, and searched its primitive cell for a lower electronic or magnetic state. Its Fermi surface is in r²SCAN, PBEsol, LAK (the meta-GGA of Lebeda, Aschebrock and Kümmel), HSE06 and r²SCAN with spin–orbit coupling, all from that structure and any moments, with no further search. Spin–orbit coupling is left out unless it's named. The interpolated bands were cut into sheets at a row of energies, for a thermal mean at 295 K, and Chambers's formula was summed over the electrons' semiclassical orbits on them, without magnetic breakdown. Except in any section on phonons, the scattering isn't calculated. Every state is assumed to have either the same mean free path λ or the same relaxation time, whose size then cancels from the weak-field Hall coefficient. In r²SCAN, PBEsol, LAK, HSE06 and r²SCAN with spin–orbit coupling the sheets are the program's coarser ones, since the run with the usual ones failed. The Hall tensors for assumed scattering in r²SCAN, PBEsol, LAK, HSE06 and r²SCAN with spin–orbit coupling, at 295 K, and any bands' parts of them, come instead from further runs, in which our own code summed the weak-field limit of Chambers's formula over the sheets' triangles, with no orbits. Those sheets were cut at the usual accuracy, though in r²SCAN, PBEsol, LAK, HSE06 and r²SCAN with spin–orbit coupling without the program's optional refinement.", "definitions": "The Hall tensor R is that of E = (R B) × J, and is negative for electrons. Its mean is a third of its trace. The Hall density is 1/|eR|, from that mean, and counts the carriers only for a single round pocket. ρλ is the resistivity times an equal path, and its mean is that of the mean conductivity. The Hall mobility is the size of the mean R over the mean resistivity, so in an anisotropic metal it mixes directions. It's left out where the anisotropy is extreme, or puts it above the mobility for every choice of axes. The ballistic conductance is per area of the named plane. x lies along a, y in the plane of a and b, and z at right angles to both.", "tests": "Our tests, as shares of a Hall tensor's largest component (or of 0.5e-10 m³/C, if that is more), for assumed scattering: in the main method, finer meshes and sheets moved about 4,000 metals' tensors at 0 K by a median 0.3%, about one in 100 by over 10%, and the worst by 56%. Our own sum over the triangles stands in for the orbits where the usual sheets failed, where ρλ differs over tenfold between directions, or where the tensors at 0 and 295 K lie very far apart. In PBEsol, VASP with BoltzTraP2 repeated 131 cells of up to 8 atoms within a median 2.5% for equal paths and 5% for equal times, though a tenth were over about 20% off, and the worst 73%. The finer settings moved the mean transverse magnetoresistance at 100 T nm by a median 0.3% of itself and up to 20%, where it's over 0.001%. HSE06's k-mesh is twice as coarse as the others', and neither it nor the phonons' meshes were tested.", "lab_check": "Our Hall coefficients missed their lab check, which was fixed beforehand for equal paths. In 15 nonmagnetic compounds at room temperature, two of them silicides and none an aluminide, the main method's differed from the measured ones by a median 59%, with one sign wrong, and 5 of 14 elements' signs were wrong too. For equal times the compounds' differed by 57%, with no sign wrong. With the phonons' own scattering they differed by 39%, with no sign wrong, in the 14 that gave a value. Most of the measurements are of films or were read off figures, and three doubtful ones were left out. Other studies of three of our worst misses, which we looked for only afterwards, differ from those used by up to tenfold and lie nearer to ours, so these figures may overstate our errors up to twofold.", "series": ["Crystals in Pmmn with 2+4 Cu and 2 X in the primitive cell: Hall coefficients"], "doubts": ["Some of these results are doubtful; see the notes after them."], "with_the_phonons'_scattering": {"method": "The linearised Boltzmann equation was solved at 295 K, at each functional's own 0 K lattice and without spin–orbit coupling, with harmonic phonons and their couplings from density-functional perturbation theory. It leaves out thermal expansion, anharmonicity, defects and all other scattering. The mean free path is ρλ over the resistivity, averaged over three axes.", "by_method": {"r²SCAN": {"Hall_coefficient_1e-10_m3_C": {"field along a": 1.38, "field along b": 0.528, "field along c": 1.14, "mean": 1.02}, "resistivity_uohm_cm": {"along a": 6.16, "along b": 7.48, "along c": 9.21, "mean": 7.41}, "mean_free_path_nm": 12.8, "Hall_mobility_cm2_V_s": 14.0, "cell_lengths_A": [4.169, 5.235, 4.53]}}, "the_resistivity's_lab_check": "This method missed its lab check. At room temperature the main method differed from the measured phonon-limited resistivities of 10 compounds by a factor of 1.6 on average (7 too low). Studies of one compound can differ by 70%. It differed from 16 less certain values, most of which include defects' resistance, by a factor of 1.9 on average (15 too low)."}, "Hall_coefficient_at_295_K_for_assumed_scattering_1e-10_m3_C": {"r²SCAN": {"equal_mean_free_paths": {"field along a": 1.89, "field along b": 0.786, "field along c": 1.26, "mean": 1.31}, "equal_relaxation_times": {"field along a": 1.33, "field along b": 0.494, "field along c": 1.05, "mean": 0.959}}, "PBEsol": {"equal_mean_free_paths": {"field along a": 1.63, "field along b": 0.887, "field along c": 1.32, "mean": 1.28}, "equal_relaxation_times": {"field along a": 1.34, "field along b": 0.488, "field along c": 1.0, "mean": 0.943}}, "LAK": {"equal_mean_free_paths": {"field along a": 2.14, "field along b": 0.773, "field along c": 1.17, "mean": 1.36}, "equal_relaxation_times": {"field along a": 1.41, "field along b": 0.521, "field along c": 1.09, "mean": 1.01}}, "HSE06": {"equal_mean_free_paths": {"field along a": 1.42, "field along b": 0.69, "field along c": 1.18, "mean": 1.09}, "equal_relaxation_times": {"field along a": 0.909, "field along b": 0.244, "field along c": 1.06, "mean": 0.738}}, "r²SCAN with spin–orbit coupling": {"equal_mean_free_paths": {"field along a": 1.95, "field along b": 0.758, "field along c": 1.26, "mean": 1.32}, "equal_relaxation_times": {"field along a": 1.4, "field along b": 0.484, "field along c": 1.07, "mean": 0.983}}}, "its_mean_for_equal_paths": {"sign": "All 5 methods with a value have it positive, though they share that assumption.", "range_across_methods_1e-10_m3_C": 0.27, "as_percent_of_their_mean_size": 21.0}, "from_that_mean": {"r²SCAN": {"sign": "as of holes", "Hall_density_1e22_per_cm3": 4.76, "Hall_density_per_atom": 0.588, "Hall_mobility_for_each_nm_of_path_cm2_V_s": 1.38}, "PBEsol": {"sign": "as of holes", "Hall_density_1e22_per_cm3": 4.88, "Hall_density_per_atom": 0.603, "Hall_mobility_for_each_nm_of_path_cm2_V_s": 1.33}, "LAK": {"sign": "as of holes", "Hall_density_1e22_per_cm3": 4.59, "Hall_density_per_atom": 0.567, "Hall_mobility_for_each_nm_of_path_cm2_V_s": 1.43}, "HSE06": {"sign": "as of holes", "Hall_density_1e22_per_cm3": 5.71, "Hall_density_per_atom": 0.705, "Hall_mobility_for_each_nm_of_path_cm2_V_s": 1.15}, "r²SCAN with spin–orbit coupling": {"sign": "as of holes", "Hall_density_1e22_per_cm3": 4.72, "Hall_density_per_atom": 0.584, "Hall_mobility_for_each_nm_of_path_cm2_V_s": 1.38}}, "by_band_in_r²SCAN_for_equal_paths": {"about": "The bands near the Fermi level, upwards in energy, but for those with next to no part. Two that a screw axis sticks together on a face of the zone count as one.", "bands": [{"percent_of_the_conductivity": 18.5, "part_of_the_mean_Hall_coefficient_1e-10_m3_C": 1.39}, {"percent_of_the_conductivity": 81.5, "part_of_the_mean_Hall_coefficient_1e-10_m3_C": -0.082}]}, "magnetoresistance": {"about": "The rise of the resistivity in a field, in % and to no finer than 0.001, for equal paths. It depends only on the field times the path. A mean is over fields and currents along x, y and z. These values have no lab check.", "transverse_mean": {"r²SCAN": {"100 T nm": 2.3, "1000 T nm": 43.0}, "PBEsol": {"100 T nm": 2.3, "1000 T nm": 43.0}, "LAK": {"100 T nm": 2.3, "1000 T nm": 43.0}, "HSE06": {"100 T nm": 2.3, "1000 T nm": 43.0}, "r²SCAN with spin–orbit coupling": {"100 T nm": 2.6, "1000 T nm": 47.0}}, "longitudinal_mean": {"r²SCAN": {"100 T nm": 1.2, "1000 T nm": 21.0}, "PBEsol": {"100 T nm": 1.2, "1000 T nm": 21.0}, "LAK": {"100 T nm": 1.2, "1000 T nm": 21.0}, "HSE06": {"100 T nm": 1.2, "1000 T nm": 22.0}, "r²SCAN with spin–orbit coupling": {"100 T nm": 1.1, "1000 T nm": 19.0}}, "in_r²SCAN_at_100_T_nm": {"field along x": {"current along x": 0.82, "current along y": 3.0, "current along z": 3.8}, "field along y": {"current along x": 0.96, "current along y": 1.4, "current along z": 1.9}, "field along z": {"current along x": 1.6, "current along y": 2.6, "current along z": 1.3}}}, "Fermi_surface": {"r²SCAN": {"rho_lambda_1e-16_ohm_m2": {"along a": 8.6, "along b": 9.2, "along c": 11.1, "mean": 9.52}, "mean_speed_1e5_m_s": 9.66, "ballistic_conductance_1e15_S_m2": {"(001)": 0.706, "(100)": 0.811, "(010)": 0.81, "(110)": 0.838, "(101)": 0.797, "(011)": 0.748, "(111)": 0.794}}, "PBEsol": {"rho_lambda_1e-16_ohm_m2": {"along a": 8.55, "along b": 9.19, "along c": 11.5, "mean": 9.59}, "mean_speed_1e5_m_s": 9.21, "ballistic_conductance_1e15_S_m2": {"(001)": 0.69, "(100)": 0.817, "(010)": 0.808, "(110)": 0.838, "(101)": 0.787, "(011)": 0.739, "(111)": 0.788}}, "LAK": {"rho_lambda_1e-16_ohm_m2": {"along a": 8.65, "along b": 9.29, "along c": 10.8, "mean": 9.51}, "mean_speed_1e5_m_s": 9.72, "ballistic_conductance_1e15_S_m2": {"(001)": 0.717, "(100)": 0.803, "(010)": 0.806, "(110)": 0.835, "(101)": 0.803, "(011)": 0.752, "(111)": 0.796}}, "HSE06": {"rho_lambda_1e-16_ohm_m2": {"along a": 8.71, "along b": 9.29, "along c": 10.8, "mean": 9.52}, "mean_speed_1e5_m_s": 11.8, "ballistic_conductance_1e15_S_m2": {"(001)": 0.721, "(100)": 0.8, "(010)": 0.807, "(110)": 0.832, "(101)": 0.803, "(011)": 0.752, "(111)": 0.794}}, "r²SCAN with spin–orbit coupling": {"rho_lambda_1e-16_ohm_m2": {"along a": 8.61, "along b": 9.25, "along c": 11.1, "mean": 9.56}, "mean_speed_1e5_m_s": 9.63, "ballistic_conductance_1e15_S_m2": {"(001)": 0.703, "(100)": 0.808, "(010)": 0.805, "(110)": 0.835, "(101)": 0.795, "(011)": 0.746, "(111)": 0.792}}}, "at_0_K": {"Hall_coefficient_1e-10_m3_C": {"r²SCAN": {"equal_mean_free_paths": {"field along a": 2.14, "field along b": 0.716, "field along c": 1.25, "mean": 1.37}, "equal_relaxation_times": {"field along a": 1.34, "field along b": 0.465, "field along c": 1.03, "mean": 0.945}}}, "largest_change_of_a_component_with_finer_meshes_and_sheets_in_r²SCAN": {"equal_mean_free_paths": {"1e-10_m3_C": 0.003, "percent_of_the_largest_component": 0.2}, "equal_relaxation_times": {"1e-10_m3_C": 0.002, "percent_of_the_largest_component": 0.2}}}, "copper_calculated_likewise": {"Hall_coefficient_at_295_K_1e-10_m3_C": {"with_the_phonons'_scattering": {"r²SCAN": -0.399, "PBEsol": -0.389, "RPBE": -0.477}, "equal_mean_free_paths": {"r²SCAN": -0.357, "PBEsol": -0.358, "LAK": -0.35, "HSE06": -0.375}, "equal_relaxation_times": {"r²SCAN": -0.452, "PBEsol": -0.453, "LAK": -0.444, "HSE06": -0.472}}, "transverse_magnetoresistance_at_100_T_nm_percent": {"r²SCAN": 0.027, "PBEsol": 0.027, "LAK": 0.027, "HSE06": 0.028}}, "structure_in_r²SCAN": {"conventional_cell": {"lengths_A": [4.1694, 5.2348, 4.5298], "angles_deg": [90.0, 90.0, 90.0]}, "primitive_vectors_A": [[4.1694, 0.0, 0.0], [0.0, 5.2348, 0.0], [0.0, 0.0, 4.5298]], "fractional_sites": [["Cu", 0.0, 0.0, 0.1642], ["Cu", 0.5, 0.5, 0.8358], ["Cu", 0.0, 0.7514, 0.6635], ["Cu", 0.0, 0.2486, 0.6635], ["Cu", 0.5, 0.2514, 0.3365], ["Cu", 0.5, 0.7486, 0.3365], ["Ge", 0.0, 0.5, 0.1752], ["Ge", 0.5, 0.0, 0.8248]]}, "notes_on_the_results": {"doubts": ["In HSE06 the program warned of a possible lower state, with a gap or unpaired spins, though true metals can get that warning too. None was searched for."]}, "run_times": ["r²SCAN relaxation of the crystal, with a search for lower electronic states, in our DFT code (8 atoms): 816 s on 16 vCPUs (Intel Xeon).", "r²SCAN Fermi sheets at 295 K, with their orbits in a magnetic field, in our DFT code, in which at least one calculation stopped for want of memory: 81 s on 16 vCPUs (AMD EPYC).", "r²SCAN Fermi sheets at 295 K, with their orbits in a magnetic field, in our DFT code (8 atoms): 61 s on 16 vCPUs (Intel Xeon).", "r²SCAN Fermi sheets at 0 K, with their orbits in a magnetic field, in our DFT code, 2 runs (8 atoms): 30 to 198 s each on 16 vCPUs (AMD EPYC, Intel Xeon).", "PBEsol Fermi sheets at 295 K, with their orbits in a magnetic field, in our DFT code, in which at least one calculation stopped for want of memory: 445 s on 16 vCPUs (Intel Xeon).", "PBEsol Fermi sheets at 295 K, with their orbits in a magnetic field, in our DFT code (8 atoms): 73 s on 16 vCPUs (Intel Xeon).", "LAK Fermi sheets at 295 K, with their orbits in a magnetic field, in our DFT code, in which at least one calculation stopped for want of memory: 511 s on 16 vCPUs (Intel Xeon).", "LAK Fermi sheets at 295 K, with their orbits in a magnetic field, in our DFT code (8 atoms): 61 s on 16 vCPUs (AMD EPYC).", "HSE06 Fermi sheets at 295 K, with their orbits in a magnetic field, in our DFT code, in which at least one calculation stopped for want of memory: 692 s on 16 vCPUs (Intel Xeon).", "HSE06 Fermi sheets at 295 K, with their orbits in a magnetic field, in our DFT code (8 atoms): 95 s on 16 vCPUs (Intel Xeon).", "r²SCAN with spin–orbit coupling Fermi sheets at 295 K, with their orbits in a magnetic field, in our DFT code, in which at least one calculation stopped for want of memory: 749 s on 16 vCPUs (Intel Xeon).", "r²SCAN with spin–orbit coupling Fermi sheets at 295 K, with their orbits in a magnetic field, in our DFT code (8 atoms): 114 s on 16 vCPUs (Intel Xeon).", "r²SCAN phonons and their Hall coefficient, in our DFT code (8 atoms): 2,307 s on 32 vCPUs (Intel Xeon).", "r²SCAN Fermi sheets at 295 K, for the sum over their triangles, in our DFT code (8 atoms): 24 s on 16 vCPUs (AMD EPYC).", "PBEsol Fermi sheets at 295 K, for the sum over their triangles, in our DFT code (8 atoms): 72 s on 16 vCPUs (Intel Xeon).", "LAK Fermi sheets at 295 K, for the sum over their triangles, in our DFT code (8 atoms): 30 s on 16 vCPUs (AMD EPYC).", "HSE06 Fermi sheets at 295 K, for the sum over their triangles, in our DFT code (8 atoms): 95 s on 16 vCPUs (Intel Xeon).", "r²SCAN with spin–orbit coupling Fermi sheets at 295 K, for the sum over their triangles, in our DFT code (8 atoms): 75 s on 16 vCPUs (AMD EPYC)."]}